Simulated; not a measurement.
{"formula": "Sr2CoSbO6", "space_group": "P2_1/c", "property": "magnetic ground state among collinear orders", "method": {"name": "r²SCAN+U (U = 2.3 eV on Co)", "program": "dft", "known_error": "On oxides and halides with a U in our tests, it told rightly whether a magnet has a net moment or is an antiferromagnet in 158 of 184, missed measured ordered moments by 0.3 μB on average, and gave an order to 10 of 11 that really have none. Its competing phases and elements may have used one too. Put on one zero, their energies agreed within 0.13 meV per atom in nine of ten, but about one magnetic run in fifty ended in another state."}, "notes": ["The moments are spins alone, and a site's is that within a sphere whose radius is about 0.4 of its atom's shortest bond.", "A label such as O1 counts that element's sites, in the structure's order.", "The values with spin–orbit coupling rest on a further run, with no atom moved and the spins started along c. All the others leave it out.", "In our tests on oxides, the gap in r²SCAN with a U missed measured ones by 0.5 eV on average, and was about as often too wide as too narrow."], "caution": "Some of these results are doubtful; see the notes after them.", "values": {"magnetic_order": "antiferromagnetic", "kind_of_order_is_decided_in_this_method": false, "net_moment_μB_per_formula_unit": 0.0, "site_moments_μB": {"Co": [2.99, -2.99], "O1": [0.14, -0.14], "O2": [0.05, -0.05], "O3": [0.06, -0.06]}, "with_spin_orbit": {"sizes_of_spin_moments_μB": {"Co": 2.98}}, "without_it_on_the_same_k_points": {"sizes_of_spin_moments_μB": {"Co": 2.99}}, "list_of_orders": [{"order": "the ground state's order (spins opposed in all of the Co–Co pairs at 5.55 Å, all at 5.58 Å and none at 5.68 Å)", "energy_meV_per_magnetic_atom": -51}, {"order": "spins opposed in half of the Co–Co pairs at 5.55 Å, half at 5.58 Å and all at 5.68 Å", "energy_meV_per_magnetic_atom": -45}, {"order": "spins opposed in none of the Co–Co pairs at 5.55 Å, all at 5.58 Å and all at 5.68 Å", "energy_meV_per_magnetic_atom": -36}, {"order": "spins opposed in half of the Co–Co pairs at 5.55 Å, half at 5.58 Å and none at 5.68 Å", "energy_meV_per_magnetic_atom": -35}, {"order": "parallel spins", "energy_meV_per_magnetic_atom": 0}]}, "structure": {"cell": {"a": 5.679, "b": 5.649, "c": 9.551, "beta": 126.07}, "sites": [["Sr", "4e", 0.2517, 0.0101, 0.7502], ["Co", "2a", 0, 0, 0], ["Sb", "2d", 0.5, 0, 0.5], ["O", "4e", 0.1949, 0.0033, 0.2434], ["O", "4e", 0.2681, 0.7303, 0.0261], ["O", "4e", 0.2971, 0.2404, 0.026]], "relaxed_in": "r²SCAN+U (U = 2.3 eV on Co)", "starting_structure": "a calculated one from the Alexandria database"}, "ground_state": {"method": "r²SCAN+U", "program": "dft", "energy_above_hull_meV_per_atom": 5}, "notes_on_the_results": {"notes": ["By their coarse meshes of k-points, the list's energies can be several meV off.", "Spins are opposed in all of the Co–Co pairs at 5.55 Å and in all at 5.58 Å. The spins form alternating (001) layers, 3.9 Å apart.", "This is the lowest state found from nine collinear starts. The list's distances and energies, per Co, are from rougher runs with fewer k-points, on the structure relaxed from parallel spins. With the two compared states relaxed and with the full k-points, this state lies 52 meV per Co below parallel spins. The list leaves out further states, from −34 up.", "The electrons with a U may settle in several states, and this is the lowest that a search found in this cell."]}}